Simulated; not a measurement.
{"subject": "Segregation of Mg to the coincidence interface of Cu(111) with Ru(0001)", "series": ["Guests at the coincidence interface of Cu(111) with Ru(0001), in which the guest changes", "Mg at the interfaces of Cu (fcc), in which the other material or the faces that meet changes"], "method": "Plane-wave PAW r²SCAN, at a cutoff of 450 eV, with no spin–orbit coupling, zero-point energy or entropy. The periodic cell has 139 sites and one guest for every 0.72 nm² of the interface, 9.1 Å from its images. Its size is fixed, and its second interface, whose atoms are held, is 14.7 Å away across the Cu. The learned potential PET-MAD proposed forms at the interface from 25 starts. r²SCAN relaxed 7 of those forms, mostly the likeliest to be lowest. The perfect crystal, in a cell of 108 sites, was searched likewise. The starts had the guest both on sites and in holes, and an atom that it replaces goes to the perfect crystal. A guest beside a vacancy wasn't tried, and a large one may lie lower there. Nor was it tried on the sites of the Ru or inside that, where it may lie lower. Relaxations ran to 0.015 eV/Å, looser than the program's default, on 6 k-points with a Gaussian smearing of 0.25 eV. Each energy is a single point on 35 k-points, at a smearing of 0.15 eV, with a search for lower electronic states, extrapolated to no smearing. In those the program solves a few k-points and interpolates to the rest, which isn't its default, and the search's trials take a coarser mesh. The other cells' meshes are about as dense. The other methods are such single points on r²SCAN's lowest structures, scaled to their own volume of Cu: PBEsol (360 eV, lengths × 0.9964) and RPBE (360 eV, lengths × 1.0269). Neighbours are an element's atoms up to 1.25 times as far as its nearest. A segregation energy is a form's energy less that of the guest's lowest form in the perfect crystal, so a negative one means that the interface binds it. Whether the guest would dissolve or precipitate isn't tested.", "known_errors": "In our tests on 6 cases at interfaces, twice the area moved the lowest segregation energy by 0.04 eV on average (8% of the mean size, and at most 0.11 eV), and the change in the work of separation by 0.07 eV on average (8% of the mean size, and at most 0.18 eV). Harder searches on other potentials found a form over 0.05 eV lower, in the bulk or at the interface, in none of 20 random cases, and on the faces in 4 of 20. None of those tests had a compound wire or SiO2. ", "lab_check": "Too few measurements could be compared to pass or fail our segregation energies at interfaces. Against the only one, a loosely measured enthalpy at Al's interface with Al₂O₃, r²SCAN bound the guest too weakly, by 57% of the measured size.", "clean_interface": {"method": "r²SCAN", "surface_cells_of_wire_and_partner": [13, 12], "angle_between_their_shortest_lattice_vectors_deg": 16.1, "wire_strain_percent": 0, "partner_principal_strains_percent": [-2.7, -2.7], "wire_thickness_A": 14.7, "partner_thickness_A": 8.7, "wire_atoms_in_a_full_layer": 13, "wire_atoms_added_at_the_interface": 0, "wires_outer_layers": [{"atoms": 13, "spacing_from_the_partners_first_layer_A": 2.29}], "pairs_across_the_interface": {"Cu-Ru": {"shortest_A": 2.47, "within_3.34_A": {"pairs_per_nm2": 58.4, "mean_A": 2.85}}}, "work_of_separation_J_m2": 3.27, "work_of_parting_one_layer_within_the_wire_J_m2": 3.22, "found_by": "learned potentials' searches over translations and the number of the wire's atoms, with the lowest forms relaxed in r²SCAN. The orientation and termination were chosen, and the interface was kept sharp."}, "in_the_perfect_crystal": [{"form": "in place of Cu", "r²SCAN": {"site_without_the_guest": {"neighbours": "12 Cu at a mean 2.53 Å", "Voronoi_volume_A3": 11.4}, "guest_to_neighbours_A": {"Cu": [2.58, 2.58, 2.58, 2.58, 2.58, 2.58, 2.58, 2.58, 2.58, 2.58, 2.58, 2.58]}, "guest_Voronoi_volume_A3": 12.2, "largest_move_of_the_host_A": 0.05, "guest_Bader_charge_e": 1.59}}], "at_the_interface": [{"form": "in place of Cu, 1.1 Å from the plane", "such_places_per_nm2": 4.17, "r²SCAN": {"site_without_the_guest": {"neighbours": "9 Cu at a mean 2.54 Å and 3 Ru at a mean 2.73 Å", "Voronoi_volume_A3": 12.2}, "guest_to_neighbours_A": {"Cu": [2.47, 2.57, 2.58, 2.59, 2.61, 2.62, 2.63, 2.63, 2.65], "Ru": [2.61, 2.78, 2.9]}, "guest_Voronoi_volume_A3": 12.9, "largest_move_of_the_host_A": 0.11, "guest_Bader_charge_e": 1.59, "segregation_energy_eV": -0.21}}, {"form": "in place of Cu, 1.1 Å from the plane", "such_places_per_nm2": 4.17, "r²SCAN": {"site_without_the_guest": {"neighbours": "9 Cu at a mean 2.54 Å and 3 Ru at a mean 2.81 Å", "Voronoi_volume_A3": 12.2}, "guest_to_neighbours_A": {"Cu": [2.47, 2.49, 2.56, 2.57, 2.62, 2.62, 2.63, 2.66, 2.67], "Ru": [2.6, 2.72, 3.19, 3.21]}, "guest_Voronoi_volume_A3": 12.9, "largest_move_of_the_host_A": 0.15, "guest_Bader_charge_e": 1.59, "segregation_energy_eV": -0.18}}, {"form": "in place of Cu, 1.2 Å from the plane (the roomiest site)", "such_places_per_nm2": 4.17, "r²SCAN": {"site_without_the_guest": {"neighbours": "9 Cu at a mean 2.52 Å and 1 Ru at a mean 2.47 Å", "Voronoi_volume_A3": 12.2}, "guest_to_neighbours_A": {"Cu": [2.5, 2.52, 2.55, 2.58, 2.59, 2.6, 2.65, 2.65, 2.67], "Ru": [2.51, 3.07]}, "guest_Voronoi_volume_A3": 13.1, "largest_move_of_the_host_A": 0.17, "guest_Bader_charge_e": 1.58, "segregation_energy_eV": -0.18}}, {"form": "in place of Cu, 1.1 Å from the plane", "such_places_per_nm2": 4.17, "r²SCAN": {"site_without_the_guest": {"neighbours": "9 Cu at a mean 2.53 Å and 3 Ru at a mean 2.80 Å", "Voronoi_volume_A3": 12.2}, "guest_to_neighbours_A": {"Cu": [2.5, 2.51, 2.55, 2.57, 2.58, 2.64, 2.65, 2.66, 2.67], "Ru": [2.55, 2.86, 3.12]}, "guest_Voronoi_volume_A3": 12.9, "largest_move_of_the_host_A": 0.15, "guest_Bader_charge_e": 1.59, "segregation_energy_eV": -0.18}}, {"form": "in place of Cu, 1.1 Å from the plane", "such_places_per_nm2": 1.39, "r²SCAN": {"site_without_the_guest": {"neighbours": "9 Cu at a mean 2.54 Å and 3 Ru at a mean 2.68 Å", "Voronoi_volume_A3": 12.0}, "guest_to_neighbours_A": {"Cu": [2.52, 2.53, 2.53, 2.6, 2.6, 2.6, 2.62, 2.63, 2.63], "Ru": [2.71, 2.72, 2.74]}, "guest_Voronoi_volume_A3": 12.7, "largest_move_of_the_host_A": 0.1, "guest_Bader_charge_e": 1.59, "segregation_energy_eV": -0.11}}, {"form": "in place of Cu, 3.2 Å from the plane", "such_places_per_nm2": 4.17, "r²SCAN": {"site_without_the_guest": {"neighbours": "12 Cu at a mean 2.54 Å", "Voronoi_volume_A3": 11.5}, "guest_to_neighbours_A": {"Cu": [2.55, 2.56, 2.57, 2.57, 2.58, 2.58, 2.59, 2.6, 2.61, 2.61, 2.62, 2.62]}, "guest_Voronoi_volume_A3": 12.3, "largest_move_of_the_host_A": 0.09, "guest_Bader_charge_e": 1.59, "segregation_energy_eV": -0.06}}, {"form": "in place of Cu, 3.3 Å from the plane (the tightest site)", "such_places_per_nm2": 1.39, "r²SCAN": {"site_without_the_guest": {"neighbours": "12 Cu at a mean 2.52 Å", "Voronoi_volume_A3": 11.3}, "guest_to_neighbours_A": {"Cu": [2.56, 2.56, 2.56, 2.56, 2.56, 2.57, 2.57, 2.57, 2.57, 2.6, 2.6, 2.6]}, "guest_Voronoi_volume_A3": 12.1, "largest_move_of_the_host_A": 0.09, "guest_Bader_charge_e": 1.59, "segregation_energy_eV": 0.04}}], "lowest_form": {"segregation_energy_eV": {"r²SCAN": -0.21, "PBEsol": -0.18, "RPBE": -0.22}, "agreement": "The methods agree on the sign. In r²SCAN, PBEsol and RPBE the interface binds the guest. They span 0.04 eV, or 18% of the largest."}, "cohesion": {"method": "The cell is parted between its two materials by 13 Å of vacuum, with a dipole correction, and relaxed. The change in the work of separation is the guest's energy on the faces less that in its lowest form at the interface (Rice and Wang's measure), so a positive one strengthens it and a negative one embrittles it. This is ideal brittle parting, with no plasticity, and it matters only as far as the guest gathers there. r²SCAN relaxed 3 of the potential's forms on the faces. The two materials stay joined at the cell's second interface.", "lab_check": "This sort missed its lab check, of the sign of a guest's effect on adhesion. With the guest in the lowest form that counted on either face, r²SCAN (in some cases r²SCAN+rVV10) had the right sign in 12 of 13 cases where it lowers a measured adhesion, and in 6 of 11 where it raises one (3 of 11 before we found values on oxides' faces unsound, and stopped counting them). With the guest kept on the wire's face those were 9 of 13 and 9 of 11. Most of the measurements are loose, and a bare face can be far more reactive than a real one.", "doubts": ["Some of these results are doubtful; see the notes after them."], "with_the_guest_on_the_face_of_the_wire": {"form": "in place of Cu, 0.5 Å beyond the outermost plane of the face of Cu", "r²SCAN": {"site_without_the_guest": {"neighbours": "9 Cu at a mean 2.52 Å"}, "guest_off_that_site_A": 0.54, "guest_to_neighbours_A": {"Cu": [2.63, 2.63, 2.63, 2.64, 2.64, 2.64, 2.93, 2.94, 2.94]}, "largest_move_of_the_host_A": 0.08, "guest_Bader_charge_e": 1.48, "change_in_work_function_eV": -0.22, "segregation_energy_eV": -0.59}, "change_in_work_of_separation_eV_per_guest": {"r²SCAN": -0.38, "PBEsol": -0.45, "RPBE": -0.12}, "at_this_coverage": {"r²SCAN": {"J_m2": -0.08, "percent_of_the_clean_work": -2.6}}, "agreement": "The methods agree on the sign. In r²SCAN, PBEsol and RPBE it lowers the work of this parting, which isn't the easiest. They span 0.33 eV, or 73% of the largest."}, "with_the_guest_on_the_face_of_the_other_material": {"form": "added, 2.2 Å beyond the outermost plane of the face of Ru", "r²SCAN": {"guest_to_neighbours_A": {"Ru": [2.66, 2.66, 2.66]}, "largest_move_of_the_host_A": 0.04, "guest_Bader_charge_e": 1.21, "change_in_work_function_eV": -1.31, "segregation_energy_eV": -0.59}, "change_in_work_of_separation_eV_per_guest": {"r²SCAN": -0.38, "PBEsol": -0.47, "RPBE": -0.12}, "at_this_coverage": {"r²SCAN": {"J_m2": -0.08, "percent_of_the_clean_work": -2.6}}, "agreement": "The methods agree on the sign. In r²SCAN, PBEsol and RPBE it lowers the work of separation of the interface. They span 0.35 eV, or 74% of the largest."}, "notes_on_the_results": {"doubts": ["The clean Cu parts more easily within itself, so this isn't where the joint would break, and its own atoms may also gain by staying on the other face."]}}, "structure": {"about": "The lowest form at the interface, relaxed in r²SCAN, in Å, from the guest outwards. The interface is normal to z.", "cell": [[8.849, 2.189, 0.0], [-6.32, 6.568, 0.0], [0.0, 0.0, 23.36]], "atoms": "Mg 0.00 0.00 0.00; Cu 1.15 -2.18 -0.02; Cu 1.34 2.19 -0.15; Cu -1.35 2.20 -0.02; Cu -0.08 -1.46 -2.14; Cu -2.61 0.12 0.00; Ru -0.96 0.79 2.30; Cu 1.25 0.76 -2.18; Cu -1.40 -2.23 0.00; Cu -1.32 0.78 -2.14; Cu 2.64 0.09 -0.02; Ru 1.59 0.04 2.28; Ru -0.26 -1.79 2.27; Cu 2.46 -1.42 -2.06; Ru 0.94 2.62 2.26; Cu -2.58 -1.38 -2.08; Cu -0.05 2.93 -2.12; Ru -2.81 -1.09 2.25; Ru 2.26 -2.53 2.25; Cu 3.73 -2.13 0.03; Ru -1.55 3.34 2.25; Cu 1.20 -3.60 -2.14; Ru -3.44 1.46 2.26; Cu 3.76 0.80 -2.12; Ru 0.12 -0.33 4.39; Cu 1.20 -0.71 -4.18; Cu -1.37 -3.61 -2.15; Cu -1.33 -0.68 -4.18; Cu -3.82 0.82 -2.15; Cu 2.49 2.97 -2.20; Cu -0.05 1.50 -4.20; Cu -2.57 2.99 -2.09; Ru 3.48 1.82 2.26; Cu -3.90 2.34 -0.05; Ru 4.11 -0.71 2.25; Ru -0.50 2.23 4.38; Ru 2.02 1.50 4.36; Ru -2.40 0.39 4.40; Cu -5.05 0.18 -0.14; Cu 5.06 0.08 -0.01; Cu -0.07 -2.89 -4.20; Cu 2.48 1.50 -4.22; Cu -2.58 1.53 -4.19; Ru -1.77 -2.15 4.39; Ru 2.65 -1.06 4.38; Ru 0.76 -2.88 4.37; Cu 4.98 -1.40 -2.07; Cu 3.72 -0.68 -4.16; Cu 2.47 -2.87 -4.17; Cu -2.61 -2.86 -4.17; Cu -3.85 -0.67 -4.18; Cu 1.20 3.70 -4.20; Cu -1.32 3.71 -4.16; Ru -3.03 2.95 4.38; Ru 1.40 4.06 4.35; Cu -0.07 0.04 -6.24; Ru 4.56 0.77 4.37; Cu 6.20 -2.28 -0.04; Ru -0.92 0.77 6.55; Ru -4.92 1.13 4.35; Cu 2.45 0.03 -6.25; Cu 1.20 -2.15 -6.24; Cu -1.34 -2.14 -6.23; Ru 1.61 0.04 6.53; Ru -5.94 2.22 2.26; Cu -2.59 0.05 -6.23; Cu 1.20 2.24 -6.26; Cu -1.32 2.25 -6.24; Cu -5.10 1.51 -4.21; Ru -0.30 -1.79 6.55; Cu -6.48 2.23 -0.15; Ru 5.19 -1.78 4.38; Ru 0.98 2.60 6.51; Ru 6.69 -1.40 2.26; Ru -2.83 -1.05 6.55; Ru 2.23 -2.52 6.53; Ru -1.55 3.33 6.53; Ru -3.46 1.50 6.53; Cu 3.72 -2.14 -6.24; Ru 3.49 1.87 6.51; Cu -3.85 2.24 -6.25; Ru 4.13 -0.69 6.53; Cu 4.98 0.05 -6.23; Cu -5.12 0.05 -6.26; Cu -0.07 -1.42 -8.28; Cu 1.18 0.78 -8.30; Cu -1.34 0.79 -8.28; Ru 0.15 -0.36 8.63; Cu 2.45 -1.43 -8.31; Cu -2.61 -1.42 -8.28; Cu -0.07 2.99 -8.31; Ru -0.47 2.22 8.64; Ru -2.38 0.45 8.63; Ru 2.05 1.49 8.64; Ru -1.82 -2.15 8.63; Cu 6.25 -2.13 -6.24; Ru 2.65 -1.08 8.66; Ru -5.98 2.22 6.51; Cu 3.70 0.77 -8.30; Cu 1.21 -3.62 -8.31; Cu -1.33 -3.60 -8.30; Ru 0.73 -2.90 8.64; Cu 2.45 2.96 -8.32; Cu -3.86 0.77 -8.30; Cu -2.59 2.97 -8.31; Cu -6.39 2.23 -6.26; Ru 6.66 -1.42 6.53; Ru 1.36 4.04 8.64; Ru -3.01 2.98 8.66; Cu 4.97 -1.41 -8.31; Ru 4.54 0.81 8.64; Ru -4.93 1.17 8.64; Ru 5.16 -1.77 8.66; Cu -1.35 -0.68 -10.29; Cu 1.18 -0.67 -10.35; Cu -0.10 1.56 -10.34; Cu -0.03 -2.88 -10.34; Cu 2.42 1.51 -10.38; Cu -2.62 1.49 -10.35; Cu -0.17 0.15 11.03; Cu -2.59 -2.88 -10.35; Cu 3.69 -0.69 -10.39; Cu 2.47 -2.89 -10.40; Cu -3.91 -0.72 -10.34; Cu 1.20 3.71 -10.38; Cu -1.34 3.72 -10.39; Cu 2.42 0.11 10.91; Cu 1.12 2.28 10.89; Cu 1.24 -2.03 10.93; Cu -1.49 2.23 10.93; Cu -1.21 -2.13 11.03; Cu -2.67 -0.08 11.03; Cu -5.13 1.48 -10.38; Cu 3.71 -2.15 10.87; Cu -3.92 2.18 10.91; Cu 5.04 -0.07 10.93; Cu -5.16 -0.03 10.89; Cu 6.30 -2.16 10.91; Cu -6.33 2.26 10.89"}, "run_times": ["relaxations with the learned potential PET-MAD, which propose the guest's sites, 3 runs (108 to 139 atoms): 106 to 353 s each on 16 vCPUs (AMD EPYC).", "r²SCAN relaxation, 14 runs (108 to 139 atoms): 95 to 646 s each on 8 vCPUs (AMD EPYC, Intel Xeon).", "r²SCAN single point, with a search for lower electronic states, in the DFT code, 2 runs (108 to 139 atoms): 354 to 867 s each on 16 vCPUs (AMD EPYC).", "r²SCAN single point, with a search for lower electronic states, in the DFT code, 10 runs (108 to 140 atoms): 30 to 97 s each on one H200.", "PBEsol stresses of the perfect crystal, for its lattice, in the DFT code (1 atoms): 4 s on 16 vCPUs (AMD EPYC).", "PBEsol single point, with a search for lower electronic states, in the DFT code, 2 runs (108 atoms): 319 to 541 s each on 8 vCPUs (AMD EPYC).", "RPBE stresses of the perfect crystal, for its lattice, in the DFT code (1 atoms): 5 s on 16 vCPUs (AMD EPYC).", "RPBE single point, with a search for lower electronic states, in the DFT code, 2 runs (108 atoms): 466 to 658 s each on 8 vCPUs (AMD EPYC).", "PBEsol single point, with a search for lower electronic states, in the DFT code, 4 runs (139 to 140 atoms): 23 to 40 s each on one H200.", "PBEsol single point, with a search for lower electronic states, in the DFT code (139 atoms): 26 s on one H100.", "RPBE single point, with a search for lower electronic states, in the DFT code, 5 runs (139 to 140 atoms): 26 to 43 s each on one H200.", "r²SCAN relaxation, 4 runs (139 to 140 atoms): 13 to 17 s each on one H200.", "r²SCAN single point, with a search for lower electronic states, in the DFT code (139 atoms): 81 s on one H100."]}